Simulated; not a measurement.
{"formula": "K3ScU2Se6", "space_group": "C2/m", "property": "orbital make-up of the electronic states", "method": {"name": "r²SCAN+rVV10, with Löwdin's projections of the states", "program": "our DFT code", "known_error": "In our tests on 61 crystals, our DFT code and VASP agreed within 0.05 eV on a centre and 1 point on a share nine times in ten, but another choice of orbitals often changes a share by 10 to 60% of itself, and typically moves a centre by 0.1 eV, or by 0.3 for an early metal's d and 0.7 for a metal's p."}, "notes": ["Our DFT code projects the states on free atoms' orbitals, made orthogonal by Löwdin's method, and our own script averages over energy, so counts and shares are approximate.", "A shell's centre is the mean energy of the middle 80% of its filled states, over all its element's atoms, and its marks are the means around their 10% and 90% points. Its count includes its share of the bonds, so a formally empty shell has one too.", "Energies are from the valence-band top, and states are counted down to −12 eV, or −17 for K 3p, Sc 3d, U 6d and Se 4p. A shell may have gaps between its marks, so its centre is a mean and needn't be a level. Weight in a distant band can pull a mark far out, and the centre too.", "In reality the 5f states of U are much changed by spin–orbit coupling and by correlation, which are left out, so their figures are only a rough guide.", "The shares of the highest filled and the lowest empty state are means over any states that are degenerate with them. Those within 0.3 eV can differ, since a flatter band nearby can outweigh that state.", "The rest of the states lies in shells that aren't named, such as most elements' outer s, or in no orbital, as between the atoms. Most metals' empty p shells aren't projected on, so their neighbours' counts and shares take in part of that weight.", "The d shells of Sc and U are wide enough to take in part of the neighbours' states, so their weight in the filled states can be too high.", "These states are calculated without spin–orbit coupling, which would split Se 4p, and could mix or swap the make-up of the band edges.", "The remaining notes are on the crystal's structure and ground state.", "A partly filled 5f shell has several states in r²SCAN, and a calculation can end in one that is up to 0.1 eV per atom above the lowest, with another gap and another ranking of the magnetic orders.", "The ground state's moments on uranium are the spins alone, without the orbital moments that spin–orbit coupling brings. The real moments on uranium, and their order, may be quite different, or they may vanish.", "r²SCAN puts the filled 5f levels of uranium too high and the empty ones too low, so the real gap may be much wider than r²SCAN's.", "With spin–orbit coupling a gap in r²SCAN+rVV10 is usually too narrow, so it needn't be nearer the real one than the gap without.", "r²SCAN+rVV10 can choose the wrong magnetic order, or give one to a crystal that really has none."], "caution": "The crystal's structure or ground state is in some doubt; see the notes after the results.", "values": {"filled_shells": {"K 3p": {"electrons_per_atom": 6.0, "centre_eV": -15.05, "lower_mark_eV": -15.2, "upper_mark_eV": -14.8}, "Sc 3d": {"electrons_per_atom": 1.6, "centre_eV": null, "lower_mark_eV": null, "upper_mark_eV": -1.4}, "U 6d": {"electrons_per_atom": 2.0, "centre_eV": null, "lower_mark_eV": null, "upper_mark_eV": -2.6}, "U 5f": {"electrons_per_atom": 3.1, "centre_eV": -0.42, "lower_mark_eV": -2.3, "upper_mark_eV": -0.1}, "Se 4p": {"electrons_per_atom": 4.8, "centre_eV": -3.44, "lower_mark_eV": -4.6, "upper_mark_eV": -2.5}}, "shares_within_0.3_eV_of_the_valence_band_top_percent": {"U 5f": 86, "Se 4p": 5, "Sc 3d": 4, "U 6d": 3, "the rest": 2}, "shares_within_0.3_eV_of_the_conduction_band_bottom_percent": {"U 6d": 39, "Sc 3d": 30, "U 5f": 12, "Se 4p": 8, "the rest": 12}, "shares_of_the_highest_filled_state_percent": {"U 5f": 88, "Se 4p": 10, "U 6d": 1, "the rest": 1}, "shares_of_the_lowest_empty_state_percent": {"U 6d": 46, "Sc 3d": 31, "Se 4p": 7, "U 5f": 3, "the rest": 14}, "other_spins_edge_below_the_valence_band_top_eV": 2.1, "other_spins_edge_above_the_conduction_band_bottom_eV": 0.32, "top_and_bottom_have_opposite_spins": false}, "structure": {"cell": {"a": 7.264, "b": 12.597, "c": 7.946, "beta": 107.81}, "sites": [["K", "2a", 0, 0, 0], ["K", "4g", 0, 0.3303, 0], ["Sc", "2d", 0, 0.5, 0.5], ["U", "4h", 0, 0.1665, 0.5], ["Se", "4i", 0.254, 0, 0.7082], ["Se", "8j", 0.2272, 0.3421, 0.7076]], "relaxed_in": "r²SCAN+rVV10", "starting_structure": "a calculated one from the Alexandria database"}, "ground_state": {"method": "r²SCAN+rVV10", "program": "our DFT code", "energy_above_hull_meV_per_atom": 11, "magnetic_order": "ferromagnetic", "kind_of_order_is_decided_in_this_method": false}, "notes_on_the_results": {"notes": ["Part of Sc 3d lies far down, among the s bands, which pull its lower mark down to −8.2 eV, and can pull its centre too, which comes out at −3.50 eV, so neither is given as a value.", "Part of U 6d lies far down, among the s bands, which pull its lower mark down to −13.4 eV, and can pull its centre too, which comes out at −4.90 eV, so neither is given as a value.", "The highest energy at which K 3p holds most of the states is −14.95 eV, and the next band begins 0.80 eV above that.", "The remaining notes are on the crystal's structure and ground state.", "The magnetic order is undecided, since an order that lay near or below parallel spins in rougher runs has no final run on this structure."]}, "run_times": {"this_property": ["Our DFT code, r²SCAN+rVV10 single point with density of states, with its SCF unconverged (24 atoms, 48 k-points, 320-point k-mesh for the density of states, spin-polarised): 5.2 min on 16 vCPUs (AMD EPYC).", "Our DFT code, r²SCAN+rVV10 single point with density of states (24 atoms, 48 k-points, 320-point k-mesh for the density of states, spin-polarised): 22 min on 32 vCPUs (Intel Xeon).", "Together these used 13 vCPU-hours."]}}